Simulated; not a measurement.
{"formula": "Cu3Ag", "space_group": "C2/m", "property": "relaxed structure and formation energy", "method": {"name": "r²SCAN", "program": "dft", "known_error": "On alloys and other crystals with few anions or none in our tests, it missed measured formation enthalpies by 0.05 eV per atom and volumes by 1.5% on average. Its competing phases and elements may have used one too. Put on one zero, their energies agreed within 0.13 meV per atom in nine of ten, but about one magnetic run in fifty ended in another state."}, "notes": ["A learned potential took the relaxation's first steps, and DFT finished it. No distortion of lower symmetry was looked for, except any that an order of spins or orbitals brings, so the crystal may be unstable against one.", "The hull is built from a list of measured and predicted phases of these elements, in the same method. Most of those were relaxed by a learned potential and then loosely by DFT, which in a few left the potential's cell as it was.", "In our tests the cohesive energies of 22 transition metals missed by 0.4 eV per atom on average, and a compound carries its elements' errors in proportion.", "The states at the Fermi level are averaged over about 0.1 eV.", "A label such as Cu1 counts that element's sites, in the structure's order.", "The formation energy is relative to fcc Cu and fcc Ag."], "structure": {"cell": {"a": 9.378, "b": 2.723, "c": 8.761, "beta": 112.24}, "sites": [["Cu", "4i", 0.1068, 0, 0.1444], ["Cu", "4i", 0.1625, 0, 0.6979], ["Cu", "4i", 0.366, 0, 0.0799], ["Ag", "4i", 0.3963, 0, 0.5891]], "relaxed_in": "r²SCAN", "before_relaxation": {"source": "a calculated one from the Open Quantum Materials Database", "space_group": "C2/m", "cell": {"a": 8.778, "b": 2.721, "c": 9.187, "beta": 102.26}, "sites": [["Cu", "4i", 0.1142, 0, 0.1669], ["Cu", "4i", 0.1421, 0, 0.7128], ["Cu", "4i", 0.3708, 0, 0.0592], ["Ag", "4i", 0.3838, 0, 0.5775]]}}, "values": {"formation_energy_eV_per_atom": 0.075, "energy_above_hull_meV_per_atom": 75, "cohesive_energy_eV_per_atom": 3.56, "band_gap_eV": 0.0, "states_at_fermi_level_per_eV_per_atom": 0.27, "unenhanced_sommerfeld_coefficient_mJ_per_K2_per_mol_of_atoms": 0.65, "density_g_per_cm3": 9.57, "volume_Å3_per_atom": 12.94, "magnetic_order": "none", "dimensions_of_bonding": 3, "is_polar": false, "nearest_neighbours_Å": {"Cu–Cu": 2.47, "Cu–Ag": 2.68}, "neighbours": {"Cu1": "10 Cu at 2.48 to 2.72 Å and 2 Ag at 2.71 Å [anticuboctahedron]", "Cu2": "6 Cu (2 at 2.47, 2 at 2.49 and 2 at 2.72 Å) and 5 Ag (2 at 2.68, 1 at 2.70 and 2 at 2.73 Å)", "Cu3": "11 Cu at 2.47 to 2.72 Å and 1 Ag at 2.91 Å", "Ag": "8 Cu at 2.68 to 2.91 Å and 5 Ag (2 at 2.72, 1 at 2.92 and 2 at 2.93 Å)"}, "lowest_mixture_of_other_formulas": [{"formula": "Cu", "share_of_atoms": 0.75}, {"formula": "Ag", "share_of_atoms": 0.25}], "energy_above_that_mixture_meV_per_atom": 75}, "notes_on_the_results": {"notes": ["Another structure of this formula, one from OQMD in space group P4/nmm, lies 18 meV per atom below the crystal. That structure has a formation energy of 0.058 eV per atom and 12.9 Å³ per atom, and is listed with 8 atoms in its primitive cell. On its own mesh of k-points, that structure's gap is zero in r²SCAN.", "No lower state came from starting with parallel spins."]}, "run_times": {"relaxation_and_ground_state": ["The learned potential PET-MAD, first guess at the structure, which DFT may not use (8 atoms): 11 s on 4 vCPUs (Intel Xeon).", "r²SCAN single point, 4 runs (8 atoms): from 9 s (320 k-points, light settings) to 21 s (320 k-points, spin-polarised, light settings) on 4 vCPUs (AMD EPYC), summing to 57 s.", "r²SCAN single point (8 atoms, 900 k-points): 11 s on 16 vCPUs (AMD EPYC).", "r²SCAN relaxation, 2 runs (8 atoms): 16 s (432 k-points, 7 steps) and 44 s (900 k-points, 11 steps) on 16 vCPUs (AMD EPYC).", "r²SCAN single point with band energies (8 atoms, 540 k-points, bands at 571 k-points): 19 s on 16 vCPUs (AMD EPYC).", "Together these used 29 vCPU-minutes."]}}